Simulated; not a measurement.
{"formula": "La3Pt4Ge2", "space_group": "C2/m", "property": "Bader charges", "method": {"name": "r²SCAN, with Bader's analysis of the density", "program": "our DFT code", "known_error": "In our tests on over 100 crystals, our DFT code's and VASP's mean charges of an element differed by 0.01 e in the median, and by about 0.3 e at most, in perchlorates, where our DFT code's match a calculation with all the electrons."}, "notes": ["Sites are numbered by element in the order of the structure's list, and are given only where an element's atoms differ by 0.05 e or more.", "A Bader charge is not an oxidation state: in a salt it's usually smaller, and in an alloy it also counts how the atoms share the space.", "Our own script averages the atoms' charges, and gives any maximum of the density on a bond between two like atoms of a non-metal or metalloid to those atoms.", "Electrons between the atoms, as in an electride, count as an atom's unless the density has a maximum there.", "The values leave out spin–orbit coupling."], "values": {"mean_charges_e": {"La": 1.68, "Pt": -1.17, "Ge": -0.19}, "charges_of_unlike_sites_e": {"Pt1": -1.22, "Pt2": -1.11}, "mean_basin_volumes_Å3": {"La": 21.2, "Pt": 25.8, "Ge": 19.7}}, "structure": {"cell": {"a": 11.297, "b": 4.349, "c": 8.686, "beta": 105.08}, "sites": [["La", "2a", 0, 0, 0], ["La", "4i", 0.3337, 0, 0.3279], ["Pt", "4i", 0.0575, 0, 0.3818], ["Pt", "4i", 0.2854, 0, 0.9309], ["Ge", "4i", 0.3908, 0, 0.7144]], "relaxed_in": "r²SCAN", "starting_structure": "a calculated one from the Alexandria database"}, "ground_state": {"method": "r²SCAN", "program": "our DFT code", "energy_above_hull_meV_per_atom": 30, "magnetic_order": "none"}, "run_times": {"this_property": ["Our DFT code, r²SCAN single point with Bader charges (9 atoms, 480 k-points): 17 s on 16 vCPUs (AMD EPYC)."]}}